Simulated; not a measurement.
{"formula": "GdNiGe2", "space_group": "Cmcm", "property": "orbital make-up of the electronic states", "method": {"name": "r²SCAN, with Löwdin's projections of the states", "program": "our DFT code", "known_error": "In our tests on 61 crystals, our DFT code and VASP agreed within 0.05 eV on a centre and 1 point on a share nine times in ten, but another choice of orbitals often changes a share by 10 to 60% of itself, and typically moves a centre by 0.1 eV, or by 0.3 for an early metal's d and 0.7 for a metal's p."}, "notes": ["Our DFT code projects the states on free atoms' orbitals, made orthogonal by Löwdin's method, and our own script averages over energy, so counts and shares are approximate.", "A shell's centre is the mean energy of the middle 80% of its filled states, over all its element's atoms, and its marks are the means around their 10% and 90% points. Its count includes its share of the bonds, so a formally empty shell has one too.", "r²SCAN puts Gd's filled 4f states about 3 eV too high, and its empty ones too low.", "Energies are from the Fermi level, and states are counted down to −12 eV, or −17 for Gd 5d, Ge 4s and Ge 4p. A shell may have gaps between its marks, so its centre is a mean and needn't be a level. Weight in a distant band can pull a mark far out, and the centre too.", "Densities of states are of both spins, and are converged to about 5%, except beside narrow peaks and in dips. Those at the Fermi level are averaged over about 0.1 eV, so beside a steep edge they take in its tail.", "The rest of the states lies in shells that aren't named, such as most elements' outer s, or in no orbital, as between the atoms. Most metals' empty p shells aren't projected on, so their neighbours' counts and shares take in part of that weight.", "The d shell of Gd is wide enough to take in part of the neighbours' states, so its weight in the filled states and at the Fermi level can be too high.", "These states are calculated without spin–orbit coupling, which would split Gd 4f.", "The remaining notes are on the crystal's structure and ground state.", "r²SCAN can choose the wrong magnetic order in a metal."], "caution": "The crystal's structure or ground state is in some doubt; see the notes after the results.", "values": {"filled_shells": {"Gd 5d": {"electrons_per_atom": 2.2, "centre_eV": -2.89, "lower_mark_eV": -8.8, "upper_mark_eV": -0.5}, "Gd 4f": {"electrons_per_atom": 7.1, "centre_eV": -5.49, "lower_mark_eV": -5.5, "upper_mark_eV": -5.4}, "Ni 3d": {"electrons_per_atom": 8.9, "centre_eV": -2.39, "lower_mark_eV": -3.8, "upper_mark_eV": -1.2}, "Ge 4s": {"electrons_per_atom": 1.4, "centre_eV": -9.2, "lower_mark_eV": -11.4, "upper_mark_eV": -4.4}, "Ge 4p": {"electrons_per_atom": 2.9, "centre_eV": -3.56, "lower_mark_eV": -7.5, "upper_mark_eV": -1.0}}, "states_at_the_fermi_level_per_eV_per_atom": 0.4, "mean_states_per_eV_per_atom_in_ranges_from_the_fermi_level": {"−1.5 to 0 eV": 0.54, "−0.3 to 0 eV": 0.41, "0 to 0.3 eV": 0.36, "0 to 1.5 eV": 0.51}, "shares_at_the_fermi_level_percent": {"Ni 3d": 29, "Ge 4p": 28, "Gd 5d": 28, "Ge 4s": 7, "Gd 4f": 3, "the rest": 6}, "states_at_the_fermi_level_per_eV_per_atom_of_its_element": {"Gd 5d": 0.44, "Gd 4f": 0.049, "Ni 3d": 0.46, "Ge 4s": 0.055, "Ge 4p": 0.22}}, "structure": {"cell": {"a": 4.134, "b": 16.656, "c": 4.143}, "sites": [["Gd", "4c", 0, 0.1085, 0.25], ["Ni", "4c", 0, 0.32, 0.25], ["Ge", "4c", 0, 0.4579, 0.25], ["Ge", "4c", 0, 0.7493, 0.25]], "relaxed_in": "r²SCAN", "starting_structure": "a calculated one from the Open Quantum Materials Database"}, "ground_state": {"method": "r²SCAN", "program": "our DFT code", "energy_above_hull_meV_per_atom": 0, "magnetic_order": "antiferromagnetic"}, "notes_on_the_results": {"notes": ["Within 1.5 eV of the Fermi level the density of states, per eV and atom and averaged over about 0.1 eV, is highest (3.62) at the upper end of that range. Within 1.5 eV of the Fermi level it is lowest (0.28) at +0.60 eV.", "The remaining notes are on the crystal's structure and ground state.", "Learned potentials relaxed some other structures of this formula and put them higher, and DFT didn't calculate them, so one may still be lower."]}, "run_times": {"this_property": ["Our DFT code, r²SCAN single point with density of states (8 atoms, 9×9×9 k-mesh, 16×16×16 k-mesh for the density of states, spin-polarised): 2.8 min on 16 vCPUs (AMD EPYC)."]}}